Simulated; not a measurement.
{"subject": "A step of wet etching: the Si–O bond of Si(NHSiH₃)₂(OH)–OSiH₃, attacked in water by H₃O⁺ (hydrolysis), with 3 further water molecules", "context": "The cluster is a free molecule that stands for one site of silicon oxynitride, with no lattice to hold it. The etchant is met in acid baths. Clusters and etchants are crossed systematically, so this needn't be a workable etch, and one step's rate isn't a film's etch rate.", "cluster_smiles": "O[Si:1](N[SiH3])(N[SiH3])[O:2][SiH3]", "etchant_smiles": "[OH3+:3]", "numbered_atoms": "1 is the centre, 2 leaves it, and 3 or an atom like it attacks. Protons on N, O, S and halogens are free to move, so the names are of the starting forms.", "total_charge": 1, "method": {"search": "A learned potential (OrbMol-v2), with a correction for the solvent that we fitted to DFT, searched at random for the complexes, intermediates and saddles, with protons passing directly or by way of the other molecules. It kept only paths on which the named etchant breaks the named bond, though a water may bind the centre too, and which leave the cluster's other bonds whole. So an attack by another of the molecules, on another bond or on a capping group may be faster. Most of that search ran on a quicker network that we taught to copy the potential, which then refined the lowest. All structures are closed shells, so no path by way of radicals, or of the solid's own electrons and holes, was searched.", "structures_and_vibrations": "B3LYP-D4 in PySCF, in a C-PCM continuum of water with SMD's radii (but at least 2 Å for metals), then converged the lowest candidates, followed each saddle downhill to both its ends by relaxations in short steps, and gave the vibrations, by differences of its forces. Its basis is def2-SVP on H to F, and def2-TZVP on heavier atoms without the main groups' f functions, with diffuse functions on N, chalcogens and halogens. Every structure, vibration and energy here is from DFT or beyond. ", "energies": "Final energies are single points by PySCF, in the def2-TZVPD basis with density fitting, in SMD's continuum of water at 25 °C, with SMD18's radii for Br and I and at least 2 Å for each metal. Elements past Kr have def2's scalar-relativistic core potentials, and there is no other relativity, no spin–orbit coupling and no counterpoise correction. The second continuum is C-PCM, with 1.2 times the van der Waals radii (1.32 Å for H, and at least 2.4 Å for metals) and no surface tensions. The values in a vacuum are on the same structures. There most ions with two or more negative charges don't bind their last electrons, which only the basis holds in. CCSD(T) is a composite estimate of its basis limit in a vacuum, with ωB97M-V's solvation energy added: Hartree–Fock in quadruple zeta, MP2's correlation extrapolated from triple and quadruple zeta (both by PySCF), and Psi4's DLPNO-CCSD(T) less its local MP2 in triple zeta, with its normal cut-offs, but for a tight one on pairs and looser ones on triples. The bases are jun-cc-pV(n+d)Z for H, B to F and Al to Cl, cc-pwCVnZ for the d block, and aug-cc-pwCVnZ less its highest diffuse shell for the heavier p block, with core potentials from Cu on. The d block's outer cores and the heavier p block's d shells are correlated, and other cores are frozen. On 14 small reactions of ours, the local approximation was 0.014 eV (0.6% of their mean size) from canonical CCSD(T) on average, and at most 0.04 eV (3%), and bound every complex a little too weakly.", "charges_and_bond_orders": "Charges, Wiberg's bond orders (both in intrinsic atomic orbitals) and frontier levels are ωB97M-V's in SMD. Atoms are numbered by their lines in that point's own structure, and angles are in degrees.", "free_energies": "A free energy adds to each method's energy the zero-point and thermal terms of a rigid rotor and harmonic oscillator, with Grimme's free-rotor entropy for soft modes, at 1 mol/L. Each state is the lowest arrangement that was found for it, with no symmetry number or entropy of conformers, so values are for one bond. Changes of conformer and of hydrogen bonds, the moves of protons away from an intermediate's centre or within the reactants' and products' complexes, and a metal's uptake of water are all taken to be fast.", "barriers_and_rates": "The barrier is the largest rise in free energy along the path, from the separate reactants, their complex, or any intermediate that is reached before that rise's top. B3LYP-D4, with estimated thermal terms, judges which minima off the path are so reached. But where such a minimum seemed deep enough to raise the barrier, and its way in lay within about 30 kJ/mol of that top, ωB97M-V at 25 °C settles it for all methods. Every method's barrier is along the path that is lowest by ωB97M-V, which needn't be its own lowest. Rates are Eyring's, with no tunnelling or recrossing. The continuum is that of pure water at 25 °C at every temperature, which is a rough stand-in for a hot or concentrated bath, and its own entropy is counted in the energy. Bringing molecules together costs a gas's entropy here, so a barrier from the separate reactants probably grows too fast with temperature, by roughly 15 kJ/mol in 100 K, and these rates give no reliable activation energy."}, "known_errors": "These calculations missed their check against measurements, in every method. On 31 measured rates of molecules in water, ωB97M-V's barriers are 13 kJ/mol (17%) off on average, which is over a hundredfold in rate. It orders 49 of 53 clearly different pairs of molecules' rates rightly, but its differences are about as far off as the measured ones are large. Against 19 etch rates of Si, Ge and their compounds, each taken as one site's barrier, it's 27 kJ/mol (30%) off, and orders only 16 of 21 clear pairs rightly, so it doesn't predict selectivities. Its 22 activation energies are 30 kJ/mol (51%) too low on average. No molecule tested an oxidation, fluoride's attack on Si, or any bond of Si or Ge but Si–O, and nothing tested HfO₂, ZrO₂, a low-k film or any III–V compound but AlN. For Si–O bonds, ωB97M-V's barriers are 13 kJ/mol (19%) too high on average for four methylsiloxanes with H₃O⁺ and OH⁻, but 30 (30%) too low against six etch rates of silica. Water's own path also runs in such a bath, so a barrier above water's doesn't mean that this etchant slows the step. In our own tests, three new searches in place of the one, with an earlier and less thorough way of following them up, moved 102 barriers by 4 kJ/mol (6%) on average, 13 of them by over 10, and by at most 26. Converging and vibrating the structures again in a triple-zeta basis on every atom moved 21 smaller cases' barriers by 1.2 kJ/mol (1.4%) on average, and by at most 4. The forces leave out the grid's response. Adding it, on a finer grid, moved 34 structures' free energies by 0.3 kJ/mol on average (0.4% of a typical barrier), and by at most 3.", "separate_reactants": {"about": "The zero of every level is the cluster alone at 1 mol/L, and the etchant together with its waters at 1 mol/L, each in the continuum.", "cluster": {"centre": "Si2", "centre's_charge": 1.85, "centre's_neighbours": [{"atoms": "Si2–O7", "group": "O(Si), which leaves", "length_ang": 1.642, "bond_order": 0.69, "charge": -1.02, "hydrogen_bonds_accepted": 0}, {"atoms": "Si2–O1", "group": "OH", "length_ang": 1.646, "bond_order": 0.75, "charge": -0.9, "hydrogen_bonds_accepted": 0, "angle_from_the_leaving_atom": 109}, {"atoms": "Si2–N3", "group": "NH(Si)", "length_ang": 1.704, "bond_order": 0.78, "charge": -1.2, "hydrogen_bonds_accepted": 0, "angle_from_the_leaving_atom": 114}, {"atoms": "Si2–N5", "group": "NH(Si)", "length_ang": 1.708, "bond_order": 0.77, "charge": -1.2, "hydrogen_bonds_accepted": 0, "angle_from_the_leaving_atom": 104}], "highest_filled_eV": -9.837, "lowest_empty_eV": 0.784}, "etchant_with_its_waters": {"molecules": "H₃O⁺ + 3 H₂O", "highest_filled_eV": -12.24, "imaginary_modes_counted_as_real_per_cm": ["30i"]}}, "mechanism": "associative: the centre takes a new group, and the bond breaks afterwards", "lowest_path_found": [{"point": "the reactants' complex", "molecules": "Si₄H₁₃N₂O₂⁺ + 4 H₂O", "free_energy_at_25_C_kJ_per_mol": {"ωB97M-V": 26.2, "PBE0-D3(BJ)": 21.2, "r²SCAN-D4": 25.3, "LC-ωPBE-D3(BJ)": 25.9, "ωB97M-V in C-PCM": 17.1}, "energy_without_thermal_terms_by_ωB97M-V_kJ_per_mol": -40.9, "centre": "Si2", "centre's_charge": 1.87, "centre's_neighbours": [{"atoms": "Si2–O7", "group": "O(Si), which leaves", "length_ang": 1.612, "bond_order": 0.75, "charge": -1.01, "hydrogen_bonds_accepted": 0}, {"atoms": "Si2–O1", "group": "OH", "length_ang": 1.611, "bond_order": 0.84, "charge": -0.91, "hydrogen_bonds_accepted": 0, "angle_from_the_leaving_atom": 116}, {"atoms": "Si2–N3", "group": "NH(Si)", "length_ang": 1.688, "bond_order": 0.82, "charge": -1.2, "hydrogen_bonds_accepted": 0, "angle_from_the_leaving_atom": 107}, {"atoms": "Si2–N5", "group": "NH₂(Si)", "length_ang": 1.82, "bond_order": 0.56, "charge": -0.99, "hydrogen_bonds_accepted": 0, "angle_from_the_leaving_atom": 105}]}, {"point": "saddle 1", "what": "Between the two ends of its descents, Si2–O12 forms.", "unstable_mode_per_cm": "90i", "that_mode_mostly_changes": ["Si2–O12"], "free_energy_at_25_C_kJ_per_mol": {"ωB97M-V": 50.8, "PBE0-D3(BJ)": 52.5, "r²SCAN-D4": 53.6, "LC-ωPBE-D3(BJ)": 53.1, "ωB97M-V in C-PCM": 49.5}, "energy_without_thermal_terms_by_ωB97M-V_kJ_per_mol": -34.0, "centre": "Si2", "centre's_charge": 1.83, "centre's_neighbours": [{"atoms": "Si2–O7", "group": "O(Si), which leaves", "length_ang": 1.656, "bond_order": 0.65, "charge": -1.01, "hydrogen_bonds_accepted": 0}, {"atoms": "Si2–O1", "group": "OH", "length_ang": 1.645, "bond_order": 0.75, "charge": -0.86, "hydrogen_bonds_accepted": 1, "angle_from_the_leaving_atom": 100}, {"atoms": "Si2–N3", "group": "NH(Si)", "length_ang": 1.692, "bond_order": 0.84, "charge": -1.18, "hydrogen_bonds_accepted": 0, "angle_from_the_leaving_atom": 101}, {"atoms": "Si2–N5", "group": "NH₂(Si)", "length_ang": 1.839, "bond_order": 0.55, "charge": -0.95, "hydrogen_bonds_accepted": 0, "angle_from_the_leaving_atom": 95}, {"atoms": "Si2–O12", "group": "OH₂", "length_ang": 2.314, "bond_order": 0.21, "charge": -0.75, "hydrogen_bonds_accepted": 0, "angle_from_the_leaving_atom": 176}]}, {"point": "intermediate 1", "what": "an adduct", "molecules": "Si₄H₁₅N₂O₃⁺ + 3 H₂O", "free_energy_at_25_C_kJ_per_mol": {"ωB97M-V": 28.2, "PBE0-D3(BJ)": 31.9, "r²SCAN-D4": 28.8, "LC-ωPBE-D3(BJ)": 28.9, "ωB97M-V in C-PCM": 25.5}, "energy_without_thermal_terms_by_ωB97M-V_kJ_per_mol": -52.0, "centre": "Si2", "centre's_charge": 1.81, "centre's_neighbours": [{"atoms": "Si2–O7", "group": "O(Si), which leaves", "length_ang": 1.654, "bond_order": 0.66, "charge": -1.02, "hydrogen_bonds_accepted": 0}, {"atoms": "Si2–O1", "group": "OH₂", "length_ang": 1.881, "bond_order": 0.42, "charge": -0.7, "hydrogen_bonds_accepted": 0, "angle_from_the_leaving_atom": 89}, {"atoms": "Si2–N3", "group": "NH(Si)", "length_ang": 1.719, "bond_order": 0.79, "charge": -1.18, "hydrogen_bonds_accepted": 0, "angle_from_the_leaving_atom": 120}, {"atoms": "Si2–N5", "group": "NH₂(Si)", "length_ang": 1.985, "bond_order": 0.43, "charge": -0.93, "hydrogen_bonds_accepted": 0, "angle_from_the_leaving_atom": 89}, {"atoms": "Si2–O12", "group": "OH", "length_ang": 1.647, "bond_order": 0.76, "charge": -0.91, "hydrogen_bonds_accepted": 0, "angle_from_the_leaving_atom": 116}]}, {"point": "saddle 2", "what": "Between the two ends of its descents, H25 moves from O1 to O11, H26 moves from O11 to O10 and H29 moves from O10 to N3.", "unstable_mode_per_cm": "513i", "that_mode_mostly_changes": ["O11–H26", "O10–H26"], "free_energy_at_25_C_kJ_per_mol": {"ωB97M-V": 60.5, "PBE0-D3(BJ)": 57.0, "r²SCAN-D4": 50.1, "LC-ωPBE-D3(BJ)": 58.8, "ωB97M-V in C-PCM": 64.9}, "energy_without_thermal_terms_by_ωB97M-V_kJ_per_mol": -21.5, "centre": "Si2", "centre's_charge": 1.8, "centre's_neighbours": [{"atoms": "Si2–O7", "group": "O(Si), which leaves", "length_ang": 1.66, "bond_order": 0.67, "charge": -1.01, "hydrogen_bonds_accepted": 0}, {"atoms": "Si2–O1", "group": "OH", "length_ang": 1.761, "bond_order": 0.56, "charge": -0.85, "hydrogen_bonds_accepted": 1, "angle_from_the_leaving_atom": 95}, {"atoms": "Si2–N3", "group": "NH(Si)", "length_ang": 1.764, "bond_order": 0.7, "charge": -1.15, "hydrogen_bonds_accepted": 1, "angle_from_the_leaving_atom": 121}, {"atoms": "Si2–N5", "group": "NH₂(Si)", "length_ang": 2.059, "bond_order": 0.38, "charge": -0.93, "hydrogen_bonds_accepted": 0, "angle_from_the_leaving_atom": 85}, {"atoms": "Si2–O12", "group": "OH", "length_ang": 1.654, "bond_order": 0.76, "charge": -0.92, "hydrogen_bonds_accepted": 0, "angle_from_the_leaving_atom": 117}], "other_changing_bonds": [{"atoms": "N3–H29", "length_ang": 1.77, "bond_order": 0.13}, {"atoms": "O10–H26", "length_ang": 1.173, "bond_order": 0.45}, {"atoms": "O11–H25", "length_ang": 1.024, "bond_order": 0.67}, {"atoms": "O11–H26", "length_ang": 1.254, "bond_order": 0.38}]}, {"point": "intermediate 2", "what": "an adduct", "molecules": "Si₄H₁₅N₂O₃⁺ + 3 H₂O", "free_energy_at_25_C_kJ_per_mol": {"ωB97M-V": 1.1, "PBE0-D3(BJ)": 4.8, "r²SCAN-D4": 1.5, "LC-ωPBE-D3(BJ)": 1.4, "ωB97M-V in C-PCM": -0.8}, "energy_without_thermal_terms_by_ωB97M-V_kJ_per_mol": -84.7, "centre": "Si2", "centre's_charge": 1.83, "centre's_neighbours": [{"atoms": "Si2–O7", "group": "O(Si), which leaves", "length_ang": 1.646, "bond_order": 0.67, "charge": -1.02, "hydrogen_bonds_accepted": 0}, {"atoms": "Si2–O1", "group": "OH", "length_ang": 1.642, "bond_order": 0.77, "charge": -0.93, "hydrogen_bonds_accepted": 0, "angle_from_the_leaving_atom": 120}, {"atoms": "Si2–N3", "group": "NH₂(Si)", "length_ang": 1.98, "bond_order": 0.43, "charge": -0.93, "hydrogen_bonds_accepted": 0, "angle_from_the_leaving_atom": 91}, {"atoms": "Si2–N5", "group": "NH₂(Si)", "length_ang": 1.986, "bond_order": 0.44, "charge": -0.93, "hydrogen_bonds_accepted": 0, "angle_from_the_leaving_atom": 87}, {"atoms": "Si2–O12", "group": "OH", "length_ang": 1.644, "bond_order": 0.75, "charge": -0.91, "hydrogen_bonds_accepted": 0, "angle_from_the_leaving_atom": 118}]}, {"point": "saddle 3", "what": "Between the two ends of its descents, Si2–O12 forms.", "unstable_mode_per_cm": "70i", "that_mode_mostly_changes": ["Si2–O12"], "free_energy_at_25_C_kJ_per_mol": {"ωB97M-V": 42.8, "PBE0-D3(BJ)": 53.4, "r²SCAN-D4": 47.7, "LC-ωPBE-D3(BJ)": 46.2, "ωB97M-V in C-PCM": 36.8}, "energy_without_thermal_terms_by_ωB97M-V_kJ_per_mol": -44.6, "centre": "Si2", "centre's_charge": 1.8, "centre's_neighbours": [{"atoms": "Si2–O7", "group": "O(Si), which leaves", "length_ang": 1.659, "bond_order": 0.66, "charge": -1.02, "hydrogen_bonds_accepted": 0}, {"atoms": "Si2–O1", "group": "OH", "length_ang": 1.694, "bond_order": 0.66, "charge": -0.9, "hydrogen_bonds_accepted": 0, "angle_from_the_leaving_atom": 99}, {"atoms": "Si2–N3", "group": "NH₂(Si)", "length_ang": 1.945, "bond_order": 0.47, "charge": -0.93, "hydrogen_bonds_accepted": 0, "angle_from_the_leaving_atom": 96}, {"atoms": "Si2–N5", "group": "NH₂(Si)", "length_ang": 1.953, "bond_order": 0.46, "charge": -0.92, "hydrogen_bonds_accepted": 0, "angle_from_the_leaving_atom": 99}, {"atoms": "Si2–O10", "group": "OH", "length_ang": 1.695, "bond_order": 0.66, "charge": -0.88, "hydrogen_bonds_accepted": 1, "angle_from_the_leaving_atom": 102}, {"atoms": "Si2–O12", "group": "OH₂", "length_ang": 2.453, "bond_order": 0.16, "charge": -0.75, "hydrogen_bonds_accepted": 0, "angle_from_the_leaving_atom": 177}]}, {"point": "intermediate 3", "what": "an adduct", "molecules": "Si₄H₁₇N₂O₄⁺ + 2 H₂O", "free_energy_at_25_C_kJ_per_mol": {"ωB97M-V": 29.7, "PBE0-D3(BJ)": 36.7, "r²SCAN-D4": 29.3, "LC-ωPBE-D3(BJ)": 28.3, "ωB97M-V in C-PCM": 30.2}, "energy_without_thermal_terms_by_ωB97M-V_kJ_per_mol": -66.7, "centre": "Si2", "centre's_charge": 1.78, "centre's_neighbours": [{"atoms": "Si2–O7", "group": "O(Si), which leaves", "length_ang": 1.711, "bond_order": 0.59, "charge": -1.02, "hydrogen_bonds_accepted": 0}, {"atoms": "Si2–O1", "group": "OH", "length_ang": 1.719, "bond_order": 0.63, "charge": -0.92, "hydrogen_bonds_accepted": 0, "angle_from_the_leaving_atom": 95}, {"atoms": "Si2–N3", "group": "NH₂(Si)", "length_ang": 1.966, "bond_order": 0.44, "charge": -0.92, "hydrogen_bonds_accepted": 0, "angle_from_the_leaving_atom": 92}, {"atoms": "Si2–N5", "group": "NH₂(Si)", "length_ang": 1.987, "bond_order": 0.43, "charge": -0.92, "hydrogen_bonds_accepted": 0, "angle_from_the_leaving_atom": 92}, {"atoms": "Si2–O10", "group": "OH₂", "length_ang": 1.911, "bond_order": 0.39, "charge": -0.69, "hydrogen_bonds_accepted": 0, "angle_from_the_leaving_atom": 178}, {"atoms": "Si2–O12", "group": "OH", "length_ang": 1.728, "bond_order": 0.59, "charge": -0.89, "hydrogen_bonds_accepted": 1, "angle_from_the_leaving_atom": 94}]}, {"point": "saddle 4", "what": "Between the two ends of its descents, H28 moves from O10 to O11 and H31 moves from O11 to O7.", "unstable_mode_per_cm": "520i", "that_mode_mostly_changes": ["O7–H31", "O11–H31"], "free_energy_at_25_C_kJ_per_mol": {"ωB97M-V": 52.1, "PBE0-D3(BJ)": 56.8, "r²SCAN-D4": 49.1, "LC-ωPBE-D3(BJ)": 49.0, "ωB97M-V in C-PCM": 49.1}, "energy_without_thermal_terms_by_ωB97M-V_kJ_per_mol": -37.2, "centre": "Si2", "centre's_charge": 1.78, "centre's_neighbours": [{"atoms": "Si2–O7", "group": "O(Si), which leaves", "length_ang": 1.836, "bond_order": 0.45, "charge": -0.91, "hydrogen_bonds_accepted": 1}, {"atoms": "Si2–O1", "group": "OH", "length_ang": 1.727, "bond_order": 0.62, "charge": -0.94, "hydrogen_bonds_accepted": 0, "angle_from_the_leaving_atom": 177}, {"atoms": "Si2–N3", "group": "NH₂(Si)", "length_ang": 1.978, "bond_order": 0.43, "charge": -0.92, "hydrogen_bonds_accepted": 0, "angle_from_the_leaving_atom": 88}, {"atoms": "Si2–N5", "group": "NH₂(Si)", "length_ang": 1.997, "bond_order": 0.42, "charge": -0.92, "hydrogen_bonds_accepted": 0, "angle_from_the_leaving_atom": 88}, {"atoms": "Si2–O10", "group": "OH", "length_ang": 1.743, "bond_order": 0.58, "charge": -0.89, "hydrogen_bonds_accepted": 1, "angle_from_the_leaving_atom": 86}, {"atoms": "Si2–O12", "group": "OH", "length_ang": 1.734, "bond_order": 0.59, "charge": -0.89, "hydrogen_bonds_accepted": 0, "angle_from_the_leaving_atom": 86}], "other_changing_bonds": [{"atoms": "O7–H31", "length_ang": 1.221, "bond_order": 0.4}, {"atoms": "O10–H28", "length_ang": 1.813, "bond_order": 0.08}, {"atoms": "O11–H31", "length_ang": 1.194, "bond_order": 0.43}]}, {"point": "intermediate 4", "what": "an adduct", "molecules": "Si₄H₁₇N₂O₄⁺ + 2 H₂O", "free_energy_at_25_C_kJ_per_mol": {"ωB97M-V": 44.6, "PBE0-D3(BJ)": 52.1, "r²SCAN-D4": 45.9, "LC-ωPBE-D3(BJ)": 43.1, "ωB97M-V in C-PCM": 41.7}, "energy_without_thermal_terms_by_ωB97M-V_kJ_per_mol": -51.6, "centre": "Si2", "centre's_charge": 1.78, "centre's_neighbours": [{"atoms": "Si2–O7", "group": "OH(Si), which leaves", "length_ang": 1.896, "bond_order": 0.4, "charge": -0.83, "hydrogen_bonds_accepted": 0}, {"atoms": "Si2–O1", "group": "OH", "length_ang": 1.714, "bond_order": 0.62, "charge": -0.92, "hydrogen_bonds_accepted": 0, "angle_from_the_leaving_atom": 179}, {"atoms": "Si2–N3", "group": "NH₂(Si)", "length_ang": 1.984, "bond_order": 0.43, "charge": -0.92, "hydrogen_bonds_accepted": 0, "angle_from_the_leaving_atom": 87}, {"atoms": "Si2–N5", "group": "NH₂(Si)", "length_ang": 1.972, "bond_order": 0.44, "charge": -0.92, "hydrogen_bonds_accepted": 0, "angle_from_the_leaving_atom": 87}, {"atoms": "Si2–O10", "group": "OH", "length_ang": 1.723, "bond_order": 0.6, "charge": -0.89, "hydrogen_bonds_accepted": 1, "angle_from_the_leaving_atom": 86}, {"atoms": "Si2–O12", "group": "OH", "length_ang": 1.728, "bond_order": 0.59, "charge": -0.89, "hydrogen_bonds_accepted": 0, "angle_from_the_leaving_atom": 83}]}, {"point": "saddle 5", "what": "Between the two ends of its descents, Si2–O7 breaks.", "unstable_mode_per_cm": "43i", "that_mode_mostly_changes": ["Si2–O7"], "free_energy_at_25_C_kJ_per_mol": {"ωB97M-V": 54.2, "PBE0-D3(BJ)": 65.8, "r²SCAN-D4": 58.6, "LC-ωPBE-D3(BJ)": 59.6, "ωB97M-V in C-PCM": 49.2}, "energy_without_thermal_terms_by_ωB97M-V_kJ_per_mol": -38.1, "centre": "Si2", "centre's_charge": 1.81, "centre's_neighbours": [{"atoms": "Si2–O7", "group": "OH(Si), which leaves", "length_ang": 2.505, "bond_order": 0.13, "charge": -0.88, "hydrogen_bonds_accepted": 0}, {"atoms": "Si2–O1", "group": "OH", "length_ang": 1.676, "bond_order": 0.67, "charge": -0.92, "hydrogen_bonds_accepted": 0, "angle_from_the_leaving_atom": 176}, {"atoms": "Si2–N3", "group": "NH₂(Si)", "length_ang": 1.966, "bond_order": 0.45, "charge": -0.92, "hydrogen_bonds_accepted": 0, "angle_from_the_leaving_atom": 80}, {"atoms": "Si2–N5", "group": "NH₂(Si)", "length_ang": 1.954, "bond_order": 0.46, "charge": -0.92, "hydrogen_bonds_accepted": 0, "angle_from_the_leaving_atom": 83}, {"atoms": "Si2–O10", "group": "OH", "length_ang": 1.676, "bond_order": 0.69, "charge": -0.91, "hydrogen_bonds_accepted": 0, "angle_from_the_leaving_atom": 80}, {"atoms": "Si2–O12", "group": "OH", "length_ang": 1.687, "bond_order": 0.68, "charge": -0.9, "hydrogen_bonds_accepted": 0, "angle_from_the_leaving_atom": 77}]}, {"point": "the products' complex", "molecules": "Si₃H₁₃N₂O₃⁺ + SiH₄O + 2 H₂O", "free_energy_at_25_C_kJ_per_mol": {"ωB97M-V": 11.3, "PBE0-D3(BJ)": 15.5, "r²SCAN-D4": 10.3, "LC-ωPBE-D3(BJ)": 12.6, "ωB97M-V in C-PCM": 10.4}, "energy_without_thermal_terms_by_ωB97M-V_kJ_per_mol": -70.7, "centre": "Si2", "centre's_charge": 1.83, "centre's_neighbours": [{"atoms": "Si2–O7", "group": "OH(Si), which leaves", "length_ang": 3.751, "bond_order": 0, "charge": -0.9, "hydrogen_bonds_accepted": 1}, {"atoms": "Si2–O1", "group": "OH", "length_ang": 1.658, "bond_order": 0.7, "charge": -0.88, "hydrogen_bonds_accepted": 1}, {"atoms": "Si2–N3", "group": "NH₂(Si)", "length_ang": 1.965, "bond_order": 0.46, "charge": -0.94, "hydrogen_bonds_accepted": 0}, {"atoms": "Si2–N5", "group": "NH₂(Si)", "length_ang": 1.967, "bond_order": 0.44, "charge": -0.93, "hydrogen_bonds_accepted": 0}, {"atoms": "Si2–O10", "group": "OH", "length_ang": 1.657, "bond_order": 0.72, "charge": -0.89, "hydrogen_bonds_accepted": 0}, {"atoms": "Si2–O12", "group": "OH", "length_ang": 1.655, "bond_order": 0.74, "charge": -0.9, "hydrogen_bonds_accepted": 0}]}], "barrier": {"at_25_C_kJ_per_mol": {"ωB97M-V": 60.5, "PBE0-D3(BJ)": 65.8, "r²SCAN-D4": 58.6, "LC-ωPBE-D3(BJ)": 59.6, "ωB97M-V in C-PCM": 64.9}, "range_over_the_methods_kJ_per_mol": 7.2, "that_range_as_percent_of_ωB97M-V's_barrier": 12, "by_ωB97M-V_it_runs": "from the separate reactants to saddle 2", "its_parts_by_ωB97M-V_kJ_per_mol": {"energy_in_a_vacuum": -44.8, "the_continuum": 23.3, "zero_point_energy": 15.8, "thermal_enthalpy": -9.5, "minus_T_times_entropy": 75.6}, "the_same_rise_by_the_structures'_B3LYP-D4_kJ_per_mol": 70.7}, "rates": [{"celsius": 25, "barrier_by_ωB97M-V_kJ_per_mol": 60.5, "log10_of_the_rate_per_second_with_1_mol_per_L_of_etchant": {"ωB97M-V": 2.2, "PBE0-D3(BJ)": 1.3, "r²SCAN-D4": 2.5, "LC-ωPBE-D3(BJ)": 2.4, "ωB97M-V in C-PCM": 1.4}, "log10_of_the_dilute_rate_constant_from_the_separate_reactants_by_ωB97M-V_L_per_mol_s": 2.2}, {"celsius": 80, "barrier_by_ωB97M-V_kJ_per_mol": 73.5, "log10_of_the_rate_per_second_with_1_mol_per_L_of_etchant": {"ωB97M-V": 2.0, "PBE0-D3(BJ)": 1.2, "r²SCAN-D4": 2.3, "LC-ωPBE-D3(BJ)": 2.2, "ωB97M-V in C-PCM": 1.3}}, {"celsius": 160, "barrier_by_ωB97M-V_kJ_per_mol": 92.4, "log10_of_the_rate_per_second_with_1_mol_per_L_of_etchant": {"ωB97M-V": 1.8, "PBE0-D3(BJ)": 1.3, "r²SCAN-D4": 2.1, "LC-ωPBE-D3(BJ)": 2.0, "ωB97M-V in C-PCM": 1.3}}], "another_path": {"mechanism": "associative: the centre takes a new group, and the bond breaks afterwards", "points": ["the reactants' complex", "saddle 1", "intermediate 1", {"point": "saddle 6", "what": "Between the two ends of its descents, H30 moves from O12 to O11.", "unstable_mode_per_cm": "506i", "that_mode_mostly_changes": ["O12–H30", "O11–H30"], "free_energy_at_25_C_kJ_per_mol": {"ωB97M-V": 42.1, "PBE0-D3(BJ)": 40.2, "r²SCAN-D4": 34.8, "LC-ωPBE-D3(BJ)": 40.8, "ωB97M-V in C-PCM": 41.6}, "energy_without_thermal_terms_by_ωB97M-V_kJ_per_mol": -39.3, "note": "By ωB97M-V, with the thermal terms, it lies under a neighbouring minimum, and so is no barrier from that side.", "centre": "Si2", "centre's_charge": 1.8, "centre's_neighbours": [{"atoms": "Si2–O7", "group": "O(Si), which leaves", "length_ang": 1.651, "bond_order": 0.68, "charge": -1.01, "hydrogen_bonds_accepted": 0}, {"atoms": "Si2–O1", "group": "OH", "length_ang": 1.655, "bond_order": 0.75, "charge": -0.9, "hydrogen_bonds_accepted": 0, "angle_from_the_leaving_atom": 117}, {"atoms": "Si2–N3", "group": "NH(Si)", "length_ang": 1.741, "bond_order": 0.74, "charge": -1.17, "hydrogen_bonds_accepted": 1, "angle_from_the_leaving_atom": 120}, {"atoms": "Si2–N5", "group": "NH₂(Si)", "length_ang": 2.011, "bond_order": 0.41, "charge": -0.93, "hydrogen_bonds_accepted": 0, "angle_from_the_leaving_atom": 89}, {"atoms": "Si2–O12", "group": "OH", "length_ang": 1.819, "bond_order": 0.48, "charge": -0.77, "hydrogen_bonds_accepted": 1, "angle_from_the_leaving_atom": 92}], "other_changing_bonds": [{"atoms": "O11–H30", "length_ang": 1.178, "bond_order": 0.45}, {"atoms": "O12–H30", "length_ang": 1.243, "bond_order": 0.39}]}, {"point": "intermediate 5", "what": "an adduct", "molecules": "Si₄H₁₄N₂O₃ + H₃O⁺ + 2 H₂O", "free_energy_at_25_C_kJ_per_mol": {"ωB97M-V": 43.7, "PBE0-D3(BJ)": 40.9, "r²SCAN-D4": 35.5, "LC-ωPBE-D3(BJ)": 42.2, "ωB97M-V in C-PCM": 46.6}, "energy_without_thermal_terms_by_ωB97M-V_kJ_per_mol": -41.0, "centre": "Si2", "centre's_charge": 1.81, "centre's_neighbours": [{"atoms": "Si2–O7", "group": "O(Si), which leaves", "length_ang": 1.658, "bond_order": 0.68, "charge": -1.02, "hydrogen_bonds_accepted": 0}, {"atoms": "Si2–O1", "group": "OH", "length_ang": 1.684, "bond_order": 0.66, "charge": -0.86, "hydrogen_bonds_accepted": 1, "angle_from_the_leaving_atom": 117}, {"atoms": "Si2–N3", "group": "NH(Si)", "length_ang": 1.722, "bond_order": 0.79, "charge": -1.18, "hydrogen_bonds_accepted": 0, "angle_from_the_leaving_atom": 119}, {"atoms": "Si2–N5", "group": "NH₂(Si)", "length_ang": 2.033, "bond_order": 0.39, "charge": -0.93, "hydrogen_bonds_accepted": 0, "angle_from_the_leaving_atom": 87}, {"atoms": "Si2–O12", "group": "OH", "length_ang": 1.776, "bond_order": 0.53, "charge": -0.83, "hydrogen_bonds_accepted": 1, "angle_from_the_leaving_atom": 95}]}, {"point": "saddle 7", "what": "Between the two ends of its descents, H26 moves from O9 to O7.", "unstable_mode_per_cm": "589i", "that_mode_mostly_changes": ["O7–H26", "O9–H26"], "free_energy_at_25_C_kJ_per_mol": {"ωB97M-V": 52.7, "PBE0-D3(BJ)": 53.5, "r²SCAN-D4": 46.9, "LC-ωPBE-D3(BJ)": 52.2, "ωB97M-V in C-PCM": 56.5}, "energy_without_thermal_terms_by_ωB97M-V_kJ_per_mol": -26.1, "note": "By ωB97M-V, with the thermal terms, it lies under a neighbouring minimum, and so is no barrier from that side.", "centre": "Si2", "centre's_charge": 1.8, "centre's_neighbours": [{"atoms": "Si2–O7", "group": "OH(Si), which leaves", "length_ang": 1.845, "bond_order": 0.44, "charge": -0.89, "hydrogen_bonds_accepted": 0}, {"atoms": "Si2–O1", "group": "OH", "length_ang": 1.663, "bond_order": 0.71, "charge": -0.89, "hydrogen_bonds_accepted": 0, "angle_from_the_leaving_atom": 88}, {"atoms": "Si2–N3", "group": "NH(Si)", "length_ang": 1.719, "bond_order": 0.79, "charge": -1.18, "hydrogen_bonds_accepted": 0, "angle_from_the_leaving_atom": 91}, {"atoms": "Si2–N5", "group": "NH₂(Si)", "length_ang": 2.011, "bond_order": 0.42, "charge": -0.93, "hydrogen_bonds_accepted": 0, "angle_from_the_leaving_atom": 177}, {"atoms": "Si2–O10", "group": "OH", "length_ang": 1.664, "bond_order": 0.7, "charge": -0.89, "hydrogen_bonds_accepted": 1, "angle_from_the_leaving_atom": 92}], "other_changing_bonds": [{"atoms": "O7–H26", "length_ang": 1.205, "bond_order": 0.42}, {"atoms": "O9–H26", "length_ang": 1.217, "bond_order": 0.41}]}, {"point": "intermediate 6", "what": "an adduct", "molecules": "Si₄H₁₅N₂O₃⁺ + 3 H₂O", "free_energy_at_25_C_kJ_per_mol": {"ωB97M-V": 56.7, "PBE0-D3(BJ)": 60.6, "r²SCAN-D4": 55.2, "LC-ωPBE-D3(BJ)": 58.6, "ωB97M-V in C-PCM": 55.1}, "energy_without_thermal_terms_by_ωB97M-V_kJ_per_mol": -28.3, "centre": "Si2", "centre's_charge": 1.8, "centre's_neighbours": [{"atoms": "Si2–O7", "group": "OH(Si), which leaves", "length_ang": 1.895, "bond_order": 0.4, "charge": -0.85, "hydrogen_bonds_accepted": 0}, {"atoms": "Si2–O1", "group": "OH", "length_ang": 1.659, "bond_order": 0.71, "charge": -0.88, "hydrogen_bonds_accepted": 0, "angle_from_the_leaving_atom": 86}, {"atoms": "Si2–N3", "group": "NH(Si)", "length_ang": 1.715, "bond_order": 0.8, "charge": -1.18, "hydrogen_bonds_accepted": 0, "angle_from_the_leaving_atom": 90}, {"atoms": "Si2–N5", "group": "NH₂(Si)", "length_ang": 1.98, "bond_order": 0.44, "charge": -0.93, "hydrogen_bonds_accepted": 0, "angle_from_the_leaving_atom": 177}, {"atoms": "Si2–O10", "group": "OH", "length_ang": 1.659, "bond_order": 0.71, "charge": -0.89, "hydrogen_bonds_accepted": 1, "angle_from_the_leaving_atom": 91}]}, {"point": "held point 1", "what": "No clearly lower saddle was found for this part, in which Si2–O7 breaks. So B3LYP-D4 held that bond at a series of lengths, and relaxed each structure from its neighbour, starting from an arrangement that the learned potential had searched for. This is that scan's highest point.", "scan's_lengths_ang": [1.9, 1.96, 2.11, 2.28, 2.44, 2.6], "scan's_B3LYP-D4_energies_above_a_minimum_with_the_bond_whole_kJ_per_mol": [-0.7, -0.6, 3.0, 6.9, 7.0, 6.0], "free_energy_at_25_C_kJ_per_mol": {"ωB97M-V": 65.8, "PBE0-D3(BJ)": 71.3, "r²SCAN-D4": 67.5, "LC-ωPBE-D3(BJ)": 70.9, "ωB97M-V in C-PCM": 64.3}, "energy_without_thermal_terms_by_ωB97M-V_kJ_per_mol": -17.9, "centre": "Si2", "centre's_charge": 1.84, "centre's_neighbours": [{"atoms": "Si2–O7", "group": "OH(Si), which leaves", "length_ang": 2.442, "bond_order": 0.14, "charge": -0.86, "hydrogen_bonds_accepted": 0}, {"atoms": "Si2–O1", "group": "OH", "length_ang": 1.621, "bond_order": 0.78, "charge": -0.89, "hydrogen_bonds_accepted": 1, "angle_from_the_leaving_atom": 83}, {"atoms": "Si2–N3", "group": "NH(Si)", "length_ang": 1.695, "bond_order": 0.84, "charge": -1.18, "hydrogen_bonds_accepted": 0, "angle_from_the_leaving_atom": 80}, {"atoms": "Si2–N5", "group": "NH₂(Si)", "length_ang": 1.89, "bond_order": 0.51, "charge": -0.94, "hydrogen_bonds_accepted": 0, "angle_from_the_leaving_atom": 177}, {"atoms": "Si2–O10", "group": "OH", "length_ang": 1.636, "bond_order": 0.76, "charge": -0.89, "hydrogen_bonds_accepted": 0, "angle_from_the_leaving_atom": 82}]}, "the products' complex"], "barrier_at_25_C_kJ_per_mol": {"ωB97M-V": 65.8, "PBE0-D3(BJ)": 71.3, "r²SCAN-D4": 67.5, "LC-ωPBE-D3(BJ)": 70.9, "ωB97M-V in C-PCM": 65.1}}, "net_reaction": {"about": "That bond's reaction with the neutral reagent, between separate molecules in the continuum with no explicit water, each at 1 mol/L but for water, which is pure. Against eight measured equilibria, ωB97M-V's net reactions are 28 kJ/mol (109%) too favourable for the four in which HF replaces a borate's OH, and 6 (47%) off on average for the rest.", "smiles": "O + O[Si](N[SiH3])(N[SiH3])O[SiH3] >> O[SiH3] + O[Si](O)(N[SiH3])N[SiH3]", "free_energy_at_25_C_kJ_per_mol": {"ωB97M-V": 7.9, "PBE0-D3(BJ)": 9.7, "r²SCAN-D4": 7.0, "LC-ωPBE-D3(BJ)": 12.2, "CCSD(T)": 9.5, "ωB97M-V in C-PCM": 7.7}, "energy_without_thermal_terms_by_ωB97M-V_kJ_per_mol": 24.2}, "other_saddles_or_held_points": {"about": "These are the structures' own B3LYP-D4 energies, with no thermal terms, above the reactants' complex. None is on the paths above.", "list": [{"between": ["the products' complex", "intermediate 5"], "is_a_saddle": true, "energy_kJ_per_mol": 69.3, "changing_bonds_ang": ["Si–O 2.37"]}, {"between": ["the products' complex", "intermediate 1"], "is_a_saddle": true, "energy_kJ_per_mol": 74.5, "changing_bonds_ang": ["Si–O 1.85", "O–H 1.29", "O–H 1.14", "O–H 1.72"]}]}, "starts_in_the_search": 10661, "series": ["Si(OH)–OSiH₃, with OSiH₃ or NHSiH₃ on the centre, in which what changes is the number of NHSiH₃ groups on the centre", "Si(NHSiH₃)₂(OH)–OSiH₃ with each etchant"], "structures_ang": {"the separate cluster": ["O -0.468 2.653 0.608", "Si -0.145 1.068 0.306", "N -0.271 0.276 1.810", "Si 0.622 -1.123 2.308", "N 1.383 0.756 -0.390", "Si 1.707 -0.051 -1.890", "O -1.207 0.523 -0.821", "Si -2.342 -0.632 -1.118", "H -0.572 3.248 -0.150", "H -0.959 0.631 2.475", "H 2.027 -0.804 2.679", "H -0.058 -1.699 3.493", "H 0.669 -2.133 1.222", "H 2.202 1.099 0.114", "H 1.002 -1.356 -1.957", "H 1.283 0.743 -3.073", "H 3.171 -0.278 -1.972", "H -2.071 -1.840 -0.302", "H -2.285 -0.975 -2.557", "H -3.688 -0.106 -0.785"], "the reactants' complex": ["O -1.807 -0.175 -0.447", "Si -0.418 0.371 -1.053", "N -0.565 1.890 -1.775", "Si 0.001 2.392 -3.346", "N 0.738 0.468 0.350", "Si 2.295 1.384 0.127", "O 0.315 -0.596 -2.115", "Si 0.957 -2.003 -2.687", "O 0.982 -2.250 0.977", "O -1.912 -0.594 3.730", "O -0.717 1.570 2.445", "O -1.730 -2.053 1.428", "H -1.828 -0.903 0.238", "H -1.110 2.588 -1.266", "H 1.458 2.151 -3.480", "H -0.686 1.665 -4.442", "H -0.283 3.841 -3.465", "H 0.947 -0.523 0.650", "H 2.840 0.995 -1.186", "H 1.955 2.817 0.188", "H 3.177 0.974 1.236", "H 0.995 -1.912 -4.163", "H 0.108 -3.142 -2.267", "H 2.327 -2.163 -2.151", "H 1.478 -2.465 1.781", "H -0.188 2.073 3.082", "H 0.033 -2.353 1.221", "H -2.803 -0.416 4.074", "H -1.421 -0.961 4.483", "H 0.221 0.886 1.175", "H -1.127 0.841 2.966", "H -2.362 -2.787 1.390", "H -1.868 -1.608 2.301"], "saddle 1": ["O 1.574 -0.588 -0.290", "Si 0.017 -0.830 0.185", "N -0.667 -2.330 0.566", "Si -1.114 -2.852 2.168", "N -1.141 0.405 -0.533", "Si -2.186 1.330 0.652", "O 0.072 -0.132 1.686", "Si 1.042 0.448 2.882", "O 0.500 0.230 -3.773", "O 0.368 2.283 -1.958", "O 2.628 2.015 -0.499", "O -0.095 -1.648 -1.976", "H 1.876 -1.023 -1.102", "H -0.801 -3.019 -0.171", "H 0.036 -2.820 3.106", "H -1.590 -4.250 2.035", "H -2.197 -2.021 2.745", "H -1.738 -0.045 -1.240", "H -3.196 1.999 -0.194", "H -1.322 2.313 1.327", "H -2.808 0.356 1.563", "H 2.159 -0.492 3.141", "H 1.591 1.768 2.488", "H 0.213 0.595 4.099", "H 0.509 1.045 -3.216", "H 1.396 0.155 -4.135", "H -0.592 1.119 -1.086", "H 0.044 3.182 -2.114", "H 1.209 2.362 -1.437", "H 2.374 1.083 -0.326", "H 2.615 2.442 0.372", "H 0.130 -0.987 -2.694", "H -0.905 -2.093 -2.271"], "intermediate 1": ["O 0.959 0.838 -0.287", "Si -0.552 -0.282 -0.298", "N -0.520 -0.253 -2.017", "Si 0.795 0.104 -3.092", "N -2.122 -1.497 -0.274", "Si -2.366 -2.423 1.261", "O 0.318 -1.425 0.522", "Si 1.549 -2.503 0.392", "O 2.371 0.896 1.914", "O -0.566 3.144 1.722", "O 0.622 3.371 -0.737", "O -1.452 0.748 0.621", "H 1.517 0.827 0.554", "H -1.332 -0.638 -2.498", "H 1.130 1.548 -3.155", "H 0.364 -0.332 -4.445", "H 2.031 -0.632 -2.726", "H -2.033 -2.172 -1.045", "H -1.506 -3.619 1.186", "H -3.792 -2.816 1.308", "H -2.030 -1.557 2.404", "H 2.816 -1.811 0.055", "H 1.688 -3.191 1.696", "H 1.244 -3.498 -0.667", "H 0.835 1.814 -0.540", "H -0.013 3.568 -1.444", "H 3.216 0.425 1.838", "H 1.907 0.456 2.645", "H -1.285 3.687 2.082", "H -2.962 -0.948 -0.500", "H 0.135 3.519 0.106", "H 0.090 3.083 2.435", "H -1.058 1.570 0.985"], "saddle 2": ["O 1.282 0.622 0.224", "Si -0.170 -0.374 0.263", "N -0.387 -0.076 -1.462", "Si 0.984 -0.159 -2.558", "N -1.861 -1.547 0.235", "Si -2.047 -2.637 1.655", "O 0.597 -1.741 0.809", "Si 1.863 -2.771 0.681", "O 0.064 2.835 2.444", "O -1.025 2.622 -1.531", "O 0.972 3.137 -0.279", "O -1.012 0.522 1.369", "H 1.912 0.477 0.944", "H -1.219 -0.492 -1.884", "H 1.666 1.150 -2.684", "H 0.442 -0.541 -3.886", "H 1.978 -1.177 -2.139", "H -1.851 -2.124 -0.614", "H -1.316 -3.884 1.357", "H -3.491 -2.927 1.813", "H -1.536 -1.971 2.866", "H 3.139 -2.028 0.531", "H 1.912 -3.589 1.916", "H 1.680 -3.663 -0.490", "H 1.219 2.164 -0.078", "H -0.058 2.991 -0.979", "H -0.641 3.407 2.785", "H 0.388 3.286 1.642", "H -0.893 1.616 -1.576", "H -2.677 -0.932 0.133", "H 1.696 3.526 -0.796", "H -1.036 2.953 -2.446", "H -0.573 1.324 1.736"], "intermediate 2": ["O -1.010 0.169 1.852", "Si 0.184 0.239 0.726", "N 0.994 1.722 1.758", "Si 2.334 2.640 0.961", "N -0.565 -1.276 -0.317", "Si 0.551 -2.042 -1.514", "O 1.542 -0.669 0.922", "Si 2.926 -1.212 1.603", "O -3.259 -0.549 -1.533", "O -1.368 0.983 -2.831", "O -3.442 -0.844 1.218", "O 0.116 1.283 -0.543", "H -1.881 -0.255 1.641", "H 0.226 2.371 1.970", "H 1.722 3.717 0.163", "H 3.108 1.699 0.129", "H 3.185 3.197 2.035", "H -1.462 -1.021 -0.766", "H 1.360 -3.045 -0.797", "H 1.383 -0.984 -2.115", "H -0.289 -2.690 -2.546", "H 3.901 -1.507 0.528", "H 3.483 -0.172 2.507", "H 2.649 -2.442 2.382", "H -3.556 -1.262 -2.118", "H -2.698 0.038 -2.091", "H -0.830 -1.992 0.371", "H -0.949 0.547 -3.591", "H 1.285 1.372 2.679", "H -1.624 1.861 -3.157", "H -3.492 -0.697 0.246", "H -4.136 -0.282 1.597", "H -0.388 1.105 -1.369"], "saddle 3": ["O -2.105 0.045 -0.023", "Si -0.415 -0.072 -0.026", "N -0.320 1.563 1.023", "Si -1.708 1.916 2.124", "N -0.516 -1.391 -1.462", "Si 0.931 -2.461 -1.698", "O -0.237 -1.113 1.254", "Si -0.971 -2.365 2.010", "O 2.544 1.116 1.679", "O 1.190 0.145 -0.526", "O 1.772 1.252 -2.946", "O -0.712 1.572 -1.821", "H -2.554 0.433 -0.785", "H 0.577 1.575 1.536", "H -2.084 0.688 2.841", "H -2.806 2.484 1.323", "H -1.214 2.929 3.087", "H -0.695 -0.870 -2.331", "H 1.485 -2.811 -0.380", "H 1.892 -1.763 -2.567", "H 0.423 -3.678 -2.372", "H -1.355 -3.404 1.019", "H -0.011 -2.945 2.978", "H -2.189 -1.926 2.735", "H 3.256 1.770 1.602", "H 2.887 0.434 2.278", "H -1.367 -1.950 -1.329", "H 1.795 0.481 0.172", "H -0.235 2.327 0.339", "H 1.774 0.814 -2.062", "H -1.477 1.593 -2.416", "H 2.359 2.017 -2.854", "H 0.085 1.598 -2.401"], "intermediate 3": ["O 0.529 -2.124 -0.238", "Si 0.285 -0.423 -0.211", "N -1.614 -0.713 -0.630", "Si -2.222 -0.059 -2.203", "N 2.168 -0.120 0.344", "Si 2.589 0.147 2.082", "O 0.666 -0.206 -1.865", "Si 1.410 -1.132 -2.993", "O -1.628 0.958 3.021", "O -0.163 -0.603 1.638", "O -2.390 2.325 0.834", "O -0.033 1.254 0.058", "H 1.042 -2.536 0.469", "H -2.180 -0.328 0.136", "H -3.700 -0.110 -2.129", "H -1.744 -0.945 -3.279", "H -1.771 1.333 -2.360", "H 2.736 -0.895 -0.021", "H 4.019 0.531 2.110", "H 1.759 1.244 2.608", "H 2.393 -1.128 2.795", "H 1.558 -0.309 -4.220", "H 2.761 -1.552 -2.537", "H 0.629 -2.347 -3.337", "H -2.002 1.581 2.343", "H -0.730 0.066 2.183", "H 2.482 0.696 -0.196", "H -2.347 3.293 0.824", "H -1.786 -1.725 -0.594", "H -0.386 -1.498 1.938", "H -1.518 2.015 0.475", "H -1.105 1.510 3.624", "H 0.294 1.800 -0.672"], "saddle 4": ["O 0.557 -2.555 -0.022", "Si 0.459 -0.832 -0.079", "N -1.475 -0.892 -0.490", "Si -1.946 -1.153 -2.208", "N 2.399 -0.645 0.352", "Si 2.820 -0.156 2.036", "O 0.346 1.000 -0.057", "Si 0.828 2.058 -1.258", "O -3.184 1.452 0.608", "O 0.101 -0.766 1.626", "O -0.877 1.639 1.908", "O 0.800 -0.665 -1.771", "H 0.658 -2.997 -0.875", "H -1.953 -0.049 -0.134", "H -3.410 -1.394 -2.197", "H -1.268 -2.356 -2.724", "H -1.664 0.066 -2.982", "H 2.822 -1.560 0.150", "H 4.284 0.090 2.035", "H 2.122 1.095 2.373", "H 2.521 -1.273 2.949", "H 0.666 3.401 -0.646", "H 2.256 1.852 -1.591", "H -0.019 1.982 -2.465", "H -4.012 1.229 1.062", "H -3.394 2.228 0.064", "H 2.842 -0.010 -0.323", "H -0.726 0.722 2.251", "H -1.858 -1.654 0.082", "H -0.042 -1.640 2.013", "H -0.245 1.445 0.914", "H -1.817 1.644 1.566", "H 1.407 -1.307 -2.163"], "intermediate 4": ["O 0.115 -2.257 -0.498", "Si 0.216 -0.569 -0.223", "N -1.695 -0.287 -0.675", "Si -2.717 -1.777 -0.733", "N 2.125 -0.661 0.264", "Si 3.308 -0.889 -1.085", "O 0.310 1.297 0.101", "Si 0.538 2.455 -1.126", "O -2.211 0.568 2.723", "O -0.227 -0.726 1.434", "O -0.160 2.286 2.394", "O 0.708 -0.102 -1.812", "H 0.409 -2.566 -1.365", "H -1.771 0.204 -1.575", "H -4.116 -1.307 -0.873", "H -2.566 -2.516 0.531", "H -2.335 -2.554 -1.925", "H 2.373 0.174 0.808", "H 2.839 -1.984 -1.952", "H 3.494 0.390 -1.786", "H 4.582 -1.288 -0.437", "H 1.895 2.390 -1.690", "H -0.523 2.363 -2.146", "H 0.382 3.729 -0.382", "H -2.375 0.173 3.593", "H -1.549 -0.025 2.281", "H 2.219 -1.432 0.935", "H -0.986 1.809 2.668", "H -2.093 0.369 0.008", "H -0.185 -1.642 1.740", "H 0.130 1.675 1.054", "H -0.404 3.221 2.315", "H 0.271 -0.521 -2.566"], "saddle 5": ["O -0.127 -2.691 -0.814", "Si -0.153 -1.024 -0.642", "N -2.104 -0.796 -0.716", "Si -2.984 -0.877 0.866", "N 1.769 -0.689 -0.528", "Si 2.811 -2.142 -0.253", "O -0.306 1.472 -0.500", "Si 0.079 2.425 -1.806", "O 1.689 0.768 2.062", "O -0.294 -0.843 1.019", "O -0.351 2.622 1.961", "O -0.007 -0.549 -2.254", "H -0.280 -3.192 0.000", "H -2.503 -1.475 -1.377", "H -2.697 0.333 1.653", "H -2.665 -2.146 1.541", "H -4.422 -0.878 0.495", "H 2.070 -0.219 -1.391", "H 4.179 -1.638 0.007", "H 2.290 -2.854 0.927", "H 2.783 -2.959 -1.479", "H 0.040 3.843 -1.366", "H 1.440 2.114 -2.303", "H -0.911 2.222 -2.887", "H 1.089 1.533 2.197", "H 2.089 0.579 2.923", "H 1.946 -0.010 0.230", "H -1.138 2.413 2.489", "H -2.294 0.122 -1.139", "H 0.378 -0.329 1.514", "H -0.357 1.898 0.392", "H -0.267 3.589 1.991", "H -0.792 -0.619 -2.813"], "the products' complex": ["O -0.293 0.364 -0.597", "Si -0.775 1.035 0.841", "N 1.015 1.838 0.950", "Si 1.715 2.493 -0.588", "N -2.552 0.199 0.726", "Si -2.651 -1.593 0.990", "O 1.569 -1.575 -0.488", "Si 2.091 -2.263 -1.902", "O 2.822 -0.300 1.608", "O -0.577 0.181 2.248", "O -2.052 -0.915 -2.127", "O -1.551 2.497 0.860", "H -0.950 -0.071 -1.204", "H 1.679 1.103 1.289", "H 0.635 3.151 -1.348", "H 2.326 1.373 -1.321", "H 2.743 3.483 -0.197", "H -3.140 0.669 1.426", "H -2.813 -1.795 2.442", "H -3.841 -2.082 0.264", "H -1.418 -2.218 0.482", "H 2.778 -1.269 -2.765", "H 3.038 -3.334 -1.519", "H 0.949 -2.838 -2.657", "H 2.636 -0.762 2.439", "H 2.464 -0.885 0.901", "H -2.980 0.449 -0.174", "H -2.365 -0.420 -2.900", "H 1.036 2.556 1.685", "H 0.276 0.189 2.704", "H 0.884 -0.859 -0.547", "H -1.647 -1.719 -2.491", "H -1.051 3.318 0.969"], "saddle 6": ["O -0.919 -0.865 0.952", "Si -0.221 0.407 0.157", "N 0.005 0.426 -1.570", "Si 1.515 0.847 -2.341", "N -2.107 1.070 -0.057", "Si -3.113 1.064 1.445", "O 0.112 1.756 1.049", "Si 0.816 3.233 1.106", "O 0.044 -2.505 -2.152", "O 0.397 -3.175 1.943", "O 1.848 -2.546 -0.212", "O 1.480 -0.216 0.322", "H -0.365 -1.584 1.319", "H -0.802 0.697 -2.132", "H 2.437 -0.307 -2.454", "H 2.223 1.945 -1.637", "H 1.172 1.309 -3.710", "H -2.582 0.496 -0.766", "H -3.799 -0.240 1.513", "H -2.249 1.304 2.614", "H -4.101 2.158 1.310", "H 2.293 3.104 1.160", "H 0.442 4.028 -0.090", "H 0.338 3.923 2.328", "H 1.392 -2.980 0.558", "H -0.081 -1.532 -2.078", "H 0.342 -2.656 -3.062", "H 0.848 -3.179 2.802", "H 1.235 -2.676 -0.998", "H 1.724 -1.403 0.046", "H -2.073 2.012 -0.462", "H -0.198 -3.942 1.962", "H 1.947 0.027 1.136"], "intermediate 5": ["O -0.558 -0.608 0.922", "Si -0.052 0.765 0.090", "N -0.042 0.850 -1.629", "Si 1.263 0.508 -2.716", "N -2.037 1.205 0.076", "Si -2.895 1.007 1.649", "O 0.153 2.156 0.969", "Si 0.979 2.743 2.260", "O -1.633 -2.520 -0.733", "O 0.837 -3.404 -1.319", "O 2.461 -2.097 0.060", "O 1.641 0.243 0.204", "H 0.145 -1.129 1.338", "H -0.894 1.147 -2.101", "H 1.681 -0.917 -2.701", "H 2.471 1.328 -2.438", "H 0.778 0.834 -4.081", "H -2.505 0.624 -0.631", "H -3.398 -0.378 1.712", "H -1.969 1.314 2.754", "H -4.025 1.963 1.660", "H 0.357 4.028 2.654", "H 0.915 1.791 3.396", "H 2.402 2.975 1.905", "H 2.490 -2.475 0.956", "H -2.180 -3.155 -0.245", "H -1.376 -1.834 -0.073", "H 0.995 -3.184 -2.251", "H 1.761 -2.650 -0.512", "H 2.131 -1.088 0.133", "H -2.132 2.169 -0.266", "H -0.101 -3.115 -1.131", "H 2.339 0.904 0.090"], "saddle 7": ["O -1.365 -1.351 -1.150", "Si -0.551 -0.659 0.124", "N 0.515 -1.579 1.109", "Si 2.111 -2.160 0.760", "N -2.080 -1.008 1.383", "Si -3.493 0.110 1.190", "O 0.809 -0.269 -1.060", "Si 0.866 -0.686 -2.689", "O 2.336 1.481 -0.375", "O -0.833 0.952 0.432", "O -0.248 2.832 -1.424", "O 1.233 2.109 1.910", "H -2.089 -1.975 -1.007", "H 0.713 2.787 -1.560", "H 2.469 -3.096 1.855", "H 2.184 -2.892 -0.530", "H 3.132 -1.082 0.718", "H -1.728 -0.907 2.344", "H -4.680 -0.619 1.693", "H -3.662 0.419 -0.241", "H -3.244 1.306 2.013", "H -0.213 -0.022 -3.449", "H 0.821 -2.151 -2.862", "H 2.177 -0.171 -3.150", "H 2.019 1.799 0.534", "H 1.583 0.589 -0.717", "H -2.375 -1.991 1.324", "H -0.612 1.604 -0.282", "H 0.143 -1.950 1.982", "H 3.230 1.120 -0.253", "H 0.364 1.763 1.606", "H -0.627 2.644 -2.297", "H 1.094 3.055 2.071"], "intermediate 6": ["O -1.339 -1.341 -1.191", "Si -0.576 -0.682 0.127", "N 0.381 -1.633 1.185", "Si 2.013 -2.201 1.018", "N -2.178 -0.853 1.280", "Si -3.476 0.382 0.978", "O 0.910 -0.455 -1.026", "Si 1.035 -1.043 -2.614", "O 2.393 1.447 -0.456", "O -0.707 0.958 0.346", "O 0.212 2.770 -1.519", "O 1.410 1.736 2.081", "H -2.088 -1.943 -1.088", "H -0.063 3.689 -1.377", "H 2.276 -3.066 2.195", "H 2.215 -3.006 -0.213", "H 3.009 -1.103 1.006", "H -1.878 -0.760 2.260", "H -4.743 -0.227 1.442", "H -3.538 0.651 -0.469", "H -3.155 1.576 1.777", "H 0.073 -0.358 -3.499", "H 0.855 -2.505 -2.621", "H 2.418 -0.692 -3.011", "H 1.852 2.139 -0.897", "H 1.593 0.340 -0.764", "H -2.561 -1.806 1.224", "H -0.387 1.575 -0.354", "H -0.069 -1.970 2.035", "H 2.223 1.600 0.509", "H 0.537 1.555 1.672", "H 0.001 2.581 -2.448", "H 1.352 2.646 2.411"], "held point 1": ["O -0.728 1.154 0.226", "Si -1.100 -0.423 0.266", "N -0.088 -1.554 1.022", "Si 1.444 -2.281 0.611", "N -2.409 -0.266 1.621", "Si -2.084 0.922 2.986", "O 0.666 -0.585 -1.412", "Si 0.347 -1.170 -2.940", "O 1.766 1.889 1.384", "O -2.032 -0.860 -1.005", "O -0.012 2.598 -1.857", "O 2.408 1.406 -1.209", "H -0.504 1.650 -0.618", "H 0.931 2.326 -1.875", "H 2.547 -1.304 0.482", "H 1.747 -3.155 1.776", "H 1.397 -3.146 -0.591", "H -2.627 -1.193 2.013", "H -2.413 2.258 2.464", "H -0.662 0.767 3.340", "H -2.976 0.520 4.090", "H 1.634 -1.319 -3.665", "H -0.525 -0.242 -3.698", "H -0.306 -2.486 -2.793", "H 2.056 1.199 1.999", "H 1.370 0.123 -1.341", "H -3.285 0.014 1.155", "H -2.314 -1.784 -1.087", "H -0.441 -1.912 1.911", "H 0.849 1.640 1.143", "H 2.380 1.604 -0.238", "H -0.376 2.315 -2.710", "H 3.339 1.295 -1.451"]}, "run_times": ["search by a learned potential (OrbMol-v2) plus a model of solvation (33 atoms): 821 s on 32 vCPUs (Intel Xeon).", "convergence of saddles, with the descents to their ends, by B3LYP-D4 in C-PCM water, in PySCF, 11 runs (33 atoms): 529 to 1,031 s each on 16 vCPUs (AMD EPYC).", "relaxation of the lowest candidates by B3LYP-D4 in C-PCM water, in PySCF, 10 runs (33 atoms): 58 to 758 s each on 16 vCPUs (AMD EPYC, Intel Xeon).", "vibrations by B3LYP-D4 in C-PCM water, in PySCF, 17 runs (33 atoms): 756 to 1,369 s each on 32 vCPUs (AMD EPYC, Intel Xeon).", "def2-TZVPD single points in PySCF, in four functionals in SMD water, and in ωB97M-V also in C-PCM and a vacuum, 20 runs (33 atoms): 617 to 1,012 s each on 8 vCPUs (AMD EPYC, Intel Xeon).", "search by a learned potential (OrbMol-v2) plus a model of solvation, 5 runs (13 to 33 atoms): 116 to 1,136 s each on 16 vCPUs (AMD EPYC, Intel Xeon).", "relaxed scan of a bond by B3LYP-D4 in C-PCM water, in PySCF (33 atoms): 375 s on 16 vCPUs (AMD EPYC).", "relaxation of the lowest candidates by B3LYP-D4 in C-PCM water, in PySCF, 2 runs (17 to 20 atoms): 159 to 255 s each on 8 vCPUs (Intel Xeon).", "vibrations by B3LYP-D4 in C-PCM water, in PySCF, 2 runs (17 to 20 atoms): 153 to 257 s each on 16 vCPUs (AMD EPYC).", "relaxation of the lowest candidates by B3LYP-D4 in C-PCM water, in PySCF, 3 runs (3 to 13 atoms): 17 to 107 s each on 4 vCPUs (AMD EPYC).", "vibrations by B3LYP-D4 in C-PCM water, in PySCF, 3 runs (3 to 13 atoms): 7 to 149 s each on 4 vCPUs (AMD EPYC, Intel Xeon).", "search by a learned potential (OrbMol-v2) plus a model of solvation, 2 runs (3 to 6 atoms): 10 to 18 s each on 4 vCPUs (AMD EPYC).", "def2-TZVPD single points in PySCF, in four functionals in SMD water, and in ωB97M-V also in C-PCM and a vacuum, 5 runs (3 to 20 atoms): 18 to 310 s each on 4 vCPUs (AMD EPYC)."]}